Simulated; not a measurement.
{"formula": "Ba2EuPtO6", "space_group": "Fm-3m", "property": "relaxed structure and formation energy", "method": {"name": "r²SCAN", "program": "our DFT code", "known_error": "On oxides and halides in our tests, it missed measured formation enthalpies by 0.07 eV per atom and volumes by 1% on average. Its competing phases and elements may have used any of our builds. Put on one zero, their energies agreed within 0.13 meV per atom in nine of ten, but about one magnetic run in fifty ended in another state."}, "notes": ["A learned potential took the relaxation's first steps, and DFT finished it. No distortion of lower symmetry was looked for, except any that an order of spins or orbitals brings, so the crystal may be unstable against one.", "The values with spin–orbit coupling rest on a further run, with no atom moved and the spins started along c. All the others leave it out. In our tests on six compounds, our DFT code and VASP differed by 0.01 eV per atom on average in the coupling's effect on the formation energy.", "The hull is built from a list of measured and predicted phases of these elements, in the same method. Most of those were relaxed by a learned potential and then loosely by DFT, which in a few left the potential's cell as it was.", "In our tests the cohesive energies of 22 transition metals missed by 0.4 eV per atom on average, and a compound carries its elements' errors in proportion.", "The states at the Fermi level are averaged over about 0.1 eV.", "The formation energy is relative to bcc Ba, distorted bcc Eu (antiferromagnetic in r²SCAN), fcc Pt and O₂ molecules.", "Our list of phases has no other structure of this formula, so none was compared.", "r²SCAN puts Eu's filled 4f levels too high, which narrows the gap of a compound of divalent Eu or closes it, and its volume can be 5% too small. It also binds trivalent Eu too weakly, by about 0.6 eV for each Eu atom beyond its usual error, in our test against measurement.", "Without a U, r²SCAN can turn an insulating oxide or halide with moments into a metal.", "The magnetic orders were compared without spin–orbit coupling, which is strong on Pt, and can change which is lowest.", "r²SCAN can give a metal moments that are too large, or that the real one lacks, and can choose the wrong order."], "caution": "Some of these results are doubtful; see the notes after them.", "structure": {"cell": {"a": 8.434}, "sites": [["Ba", "8c", 0.25, 0.25, 0.25], ["Eu", "4a", 0, 0, 0], ["Pt", "4b", 0.5, 0.5, 0.5], ["O", "24e", 0.2656, 0, 0]], "relaxed_in": "r²SCAN", "before_relaxation": {"source": "a calculated one from the Alexandria database", "space_group": "Fm-3m", "cell": {"a": 8.543}, "sites": [["Ba", "8c", 0.25, 0.25, 0.25], ["Eu", "4a", 0, 0, 0], ["Pt", "4b", 0.5, 0.5, 0.5], ["O", "24e", 0.266, 0, 0]]}}, "values": {"formation_energy_eV_per_atom": -2.313, "energy_above_hull_meV_per_atom": 0, "cohesive_energy_eV_per_atom": 5.21, "band_gap_eV": 0.0, "states_at_fermi_level_per_eV_per_atom": 0.65, "unenhanced_sommerfeld_coefficient_mJ_per_K2_per_mol_of_atoms": 1.52, "density_g_per_cm3": 7.95, "volume_Å3_per_atom": 15.0, "magnetic_order": "ferrimagnetic", "kind_of_order_is_decided_in_this_method": true, "net_moment_μB_per_formula_unit": 5.0, "formation_energy_with_spin_orbit_eV_per_atom": -2.34, "band_gap_with_spin_orbit_eV": 0.0, "states_at_fermi_level_with_spin_orbit_per_eV_per_atom": 0.48, "dimensions_of_bonding": 3, "is_polar": false, "nearest_neighbours_Å": {"Pt–O": 1.98, "Eu–O": 2.24, "Ba–O": 2.98}, "neighbours": {"Ba": "12 O at 2.98 Å [BaO₁₂ cuboctahedron]", "Eu": "6 O at 2.24 Å [EuO₆ octahedron]", "Pt": "6 O at 1.98 Å [PtO₆ octahedron]", "O": "1 Pt at 1.98 Å, 1 Eu at 2.24 Å and 4 Ba at 2.98 Å"}, "shortest_distances_of_other_pairs_Å": {"Ba–Eu": 3.65, "Ba–Pt": 3.65}, "lowest_mixture_of_other_formulas": [{"formula": "Ba4EuPt3O12", "space_group": "C2/m", "share_of_atoms": 0.588, "formation_energy_eV_per_atom": -2.022, "structure_is_by_analogy": true}, {"formula": "Eu2O3", "space_group": "Ia-3", "share_of_atoms": 0.176, "formation_energy_eV_per_atom": -3.137}, {"formula": "Ba4PtO6", "space_group": "R-3c", "share_of_atoms": 0.129, "formation_energy_eV_per_atom": -2.367, "structure_is_from": "the Materials Project"}, {"formula": "BaO2", "space_group": "I4/mmm", "share_of_atoms": 0.106, "formation_energy_eV_per_atom": -2.087, "structure_is_from": "the Materials Project"}], "energy_above_that_mixture_meV_per_atom": -43}, "notes_on_the_results": {"notes": ["Through its 12 O, Ba shares faces with 6 Ba, 4 Eu and 4 Pt, and corners with 12 Ba. Through its 6 O, Eu shares faces with 8 Ba, and corners with 6 Pt. Through its 6 O, Pt shares faces with 8 Ba, and corners with 6 Eu.", "The relaxed crystal is itself among the listed phases, one built by analogy with a form of Ba₂CePtO₆.", "Its Eu has a moment of about 6 μB, which marks it as trivalent, or nearly so. The real trivalent ion has no moment in its ground state, since its orbital moment, which is left out here, cancels its spin. r²SCAN also puts its one empty majority-spin 4f level at or just above the Fermi level, which closes any real gap or makes it far too narrow.", "A distortion to a lower symmetry shifts atoms by up to 0.01 Å, which is averaged out in the structure that is given.", "Spin–orbit coupling's change in the states at the Fermi level is so large that it may come from a sharp peak in the density of states, and is then unreliable."]}, "run_times": {"relaxation_and_ground_state": ["The learned potential PET-OMat, first guess at the structure, which DFT may not use (10 atoms): 8 s on 4 vCPUs (AMD EPYC).", "Our DFT code, r²SCAN single point, 11 runs (spin-polarised): from 11 s (10 atoms, 5×5×5 k-mesh, light settings) to 33 s (10 atoms, 6×6×6 k-mesh, light settings) on 4 vCPUs, summing to 4.4 min.", "Our DFT code, r²SCAN single point (40 atoms, 54 k-points, spin-polarised, light settings): 24 s on 16 vCPUs (AMD EPYC).", "Our DFT code, r²SCAN relaxation, 2 runs (spin-polarised): 13 s (10 atoms, 7×7×7 k-mesh, 4 steps) and 2.5 min (40 atoms, 5×5×5 k-mesh, 5 steps) on 16 vCPUs (AMD EPYC).", "Our DFT code, r²SCAN single point, 6 runs (spin-polarised, light settings): from 9 s (10 atoms, 5×5×5 k-mesh) to 23 s (20 atoms, 108 k-points) on 4 vCPUs, summing to 71 s.", "Our DFT code, r²SCAN single point, 3 runs (20 atoms, 108 k-points, spin-polarised, light settings): 12 to 21 s each on 16 vCPUs (Intel Xeon), summing to 52 s.", "Our DFT code, r²SCAN relaxation, 3 runs (spin-polarised): from 15 s (20 atoms, 150 k-points, 5 steps) to 23 s (10 atoms, 676 k-points, 2 steps) on 16 vCPUs (Intel Xeon), summing to 54 s.", "Our DFT code, r²SCAN single point with band energies, 2 runs (10 atoms, 676 k-points, spin-polarised): 8 s (bands at 20 k-points) and 17 s (bands at 162 k-points) on 16 vCPUs (AMD EPYC).", "Our DFT code, r²SCAN single point with density of states (10 atoms, 5×5×5 k-mesh, 10×10×10 k-mesh for the density of states, spin-polarised): 10 s on 16 vCPUs (AMD EPYC).", "Our DFT code, r²SCAN+SOC single point with density of states (10 atoms, 5×5×5 k-mesh, 10×10×10 k-mesh for the density of states): 36 s on 16 vCPUs (AMD EPYC).", "Together these used 2.0 vCPU-hours."]}}